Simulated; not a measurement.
{"formula": "Rb2PbCeO4", "space_group": "P2/m", "property": "band gap", "method": {"name": "HSE06, without phonons or spin–orbit coupling, but for the values that name the coupling", "program": "dft", "known_error": "In our three tests on gaps that end in an empty f level, HSE06 without spin–orbit coupling lay 0 to 1.1 eV above the measured optical gap."}, "notes": ["The change that spin–orbit coupling makes to the gap is from HSE06 made self-consistent with it.", "Coordinates of k are in the reciprocal axes of the conventional cell."], "values": {"band_gap_eV": 2.7, "gap_type": "indirect", "valence_top_at": "zone-boundary point k = (0, 0.5, 0.5)", "conduction_bottom_at": "zone-boundary point k = (0, 0, 0.5)", "least_direct_gap_eV": 2.86, "least_direct_gap_at": "zone-boundary point k = (0, 0.5, 0.5)", "band_gap_with_spin_orbit_eV": 2.62, "least_direct_gap_with_spin_orbit_eV": 2.69}, "structure": {"cell": {"a": 6.38, "b": 3.656, "c": 6.831, "beta": 108.15}, "sites": [["Rb", "1a", 0, 0, 0], ["Rb", "1e", 0.5, 0.5, 0], ["Pb", "1f", 0, 0.5, 0.5], ["Ce", "1g", 0.5, 0, 0.5], ["O", "2m", 0.2731, 0, 0.6851], ["O", "2n", 0.2983, 0.5, 0.3163]], "relaxed_in": "r²SCAN", "starting_structure": "a calculated one from the Alexandria database"}, "ground_state": {"method": "r²SCAN", "program": "dft", "energy_above_hull_meV_per_atom": 78, "band_gap_eV": 1.52, "band_gap_with_spin_orbit_eV": 1.44, "magnetic_order": "none"}, "run_times": {"this_property": ["HSE06 single point with band energies, 2 runs (8 atoms): 28 s (45 k-points, bands at 2 k-points) and 32 s (72 k-points, bands at 4 k-points) on 16 vCPUs (Intel Xeon).", "HSE06+SOC single point with band energies (8 atoms, 45 k-points, bands at 2 k-points): 3.7 min on 16 vCPUs (Intel Xeon).", "Together these used 75 vCPU-minutes."]}}